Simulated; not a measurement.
{"formula": "Ba3NdRu2O9", "space_group": "P6_3/mmc", "property": "dielectric response", "method": {"name": "r²SCAN finite displacements for the vibrations and the Born charges, by forces and Berry phases, and PBEsol+U (U = 3.5 eV on Ru) perturbation theory for the electronic permittivity, at 0 K, in its magnetic order and averaged over that order's domains", "program": "our DFT code", "known_error": "In our tests on magnetic insulators, nearly all with a U, PBEsol's electronic permittivity on its own structures was typically 17% above the measured one (17 crystals, whose mean errors ran from 5 to 40%), and in CrN, where it stood in as it does here, both permittivities were about 35% above those of one measured film, but no tested crystal had 4f in the core or had a moment on a 4d or 5d metal."}, "notes": ["The indices and the reflectance, at normal incidence, hold well below the gap and above the vibrations, and the polarisability is by Clausius and Mossotti's relation. A single permittivity is a mean over directions, and the single index and the reflectance follow from the mean electronic permittivity. The principal indices are listed lowest first, and the birefringence is their spread.", "Tensors have x along a and y in the plane of a and b, and a Born tensor is that of the atom at its site's listed position, with a row for each direction of the field. An element's sites are numbered in the structure's order.", "The listed frequencies are harmonic, at Γ and transverse, with each degenerate set given once, and a negative one is imaginary. Stability away from Γ wasn't calculated.", "The remaining notes are on the crystal's structure and ground state.", "Nd is calculated as trivalent, with its 4f electrons held in the core, so their moment and levels are left out. Its PAW file is pslibrary's, regenerated with an added f projector that was set by agreement with VASP.", "r²SCAN can choose the wrong magnetic order, or give one to a crystal that really has none."], "caution": "Some of these results are doubtful; see the notes after them.", "structure": {"cell": {"a": 5.954, "c": 14.896}, "sites": [["Ba", "2b", 0, 0, 0.25], ["Ba", "4f", "1/3", "2/3", 0.1075], ["Nd", "2a", 0, 0, 0], ["Ru", "4f", "1/3", "2/3", 0.6642], ["O", "6h", 0.5106, 0.0212, 0.25], ["O", "12k", 0.1775, 0.355, 0.594]], "relaxed_in": "r²SCAN", "starting_structure": "a measured one from the Crystallography Open Database"}, "values": {"static_permittivity": null, "electronic_permittivity": 7.16, "ionic_permittivity": null, "refractive_index": 2.68, "principal_refractive_indices": [2.42, 2.42, 3.125], "birefringence": 0.705, "reflectance_below_the_gap": 0.208, "electronic_polarisability_Å3_per_formula_unit": 36.7, "static_permittivity_tensor": null, "electronic_permittivity_tensor": [[5.86, 0, 0], [0, 5.86, 0], [0, 0, 9.76]], "born_charges_e": [{"site": "Ba1", "mean": 2.49, "tensor": [[2.97, 0, 0], [0, 2.97, 0], [0, 0, 1.54]]}, {"site": "Ba2", "mean": 2.89, "tensor": [[2.96, 0, 0], [0, 2.96, 0], [0, 0, 2.76]]}, {"site": "Nd", "mean": 6.14, "tensor": [[5.37, 0, 0], [0, 5.37, 0], [0, 0, 7.67]]}, {"site": "Ru", "mean": 4.58, "tensor": [[4.29, 0, 0], [0, 4.29, 0], [0, 0, 5.16]]}, {"site": "O1", "mean": -2.2, "tensor": [[-1.61, 0, 0], [0, -2.96, 0], [0, 0, -2.04]]}, {"site": "O2", "mean": -2.83, "tensor": [[-1.68, 0, 0], [0, -3.65, -1.67], [0, -2.06, -3.16]]}], "infrared_active_frequencies_cm-1": [70, 89, 101, 103, 168, 184, 191, 274, 321, 346, 463, 501, 600, 644], "permittivity_that_each_adds": null, "other_optical_frequencies_cm-1": [-40, 52, 53, 53, 56, 70, 81, 88, 88, 89, 98, 103, 112, 125, 148, 154, 155, 161, 172, 238, 242, 246, 253, 279, 283, 297, 304, 310, 345, 351, 385, 396, 400, 401, 501, 502, 577, 578, 581, 612, 628, 740, 787, 793], "highest_polar_longitudinal_frequency_cm-1": 715}, "ground_state": {"method": "r²SCAN", "program": "our DFT code", "energy_above_hull_meV_per_atom": 0, "magnetic_order_without_4f_moments": "antiferromagnetic"}, "notes_on_the_results": {"notes": ["Perturbation theory here doesn't take r²SCAN with spin, so the electronic permittivity is PBEsol+U's, on the same structure. HSE06 gave no electronic permittivity. One of its runs stopped before its end. So PBEsol stood in for HSE06, with a U of 3.5 eV on Ru. In our tests PBEsol+U's value was 8 to 34% above HSE06's in seven magnets, and 81% in one with a narrow gap, so it doesn't compare well with another crystal's in HSE06.", "The static permittivity is too unsure to count as a result. A vibration at Γ is imaginary, at 40i cm⁻¹, so in r²SCAN the crystal would distort, unless zero-point motion or heat holds it. The ions' response holds only at a minimum. Moving the atoms along the vibration at 40i cm⁻¹ would lower the space group to P6_3/m. As calculated, the static permittivity would be 24.3 in the plane of a and b and 31.5 along c, with a mean of 26.7.", "The lowest optical vibration's kinetic energy is 100% O, and the highest one's 95% O.", "By site, the lowest vibration's kinetic energy is 72% O2 and 28% O1.", "With so narrow a gap the electronic permittivity can be far off.", "Whether it has a gap depends on its magnetic state, since it is a metal in at least one other that was tried.", "The structure's symmetry forbids piezoelectricity.", "For comparison, the crystal was relaxed again and calculated wholly in PBEsol, with a U of 3.5 eV on Ru. Its volume there is 1.8% smaller. Its gap on the k-mesh is then 0.74 eV. That gives a mean electronic permittivity of 7.19 and no firm static one, with the lowest vibration at 61i cm⁻¹. That relaxation, and any run in PBEsol with phonons or Berry phases, count in this record's times, but not in its values.", "The remaining notes are on the crystal's structure and ground state.", "Without a U, the gap in r²SCAN of a compound with moments on an open d shell can be several times too narrow.", "The ground state leaves out spin–orbit coupling, which is strong on Ru, and can change or remove the moments, and with them the order and any gap."]}, "run_times": {"this_property": ["Our DFT code, r²SCAN finite-difference Γ-point phonons with their ground state (60 atoms, 40 k-points, spin-polarised): 4.2 h on 16 vCPUs (AMD EPYC).", "Our DFT code, r²SCAN single point with Berry-phase polarisation, 31 runs (60 atoms, 84 k-points, spin-polarised): 53 s to 5.5 min each on 16 vCPUs (AMD EPYC), summing to 1.8 h.", "Our DFT code, HSE06 single point (60 atoms, 12 k-points, spin-polarised): 3.0 h on 16 vCPUs (AMD EPYC).", "Our DFT code, HSE06 DFPT permittivity and Born charges with their ground state, unfinished (60 atoms, 12 k-points, spin-polarised): 10 h on 32 vCPUs (AMD EPYC).", "Our DFT code, PBEsol+U single point, 4 runs (60 atoms, spin-polarised): from 35 s (12 k-points) to 93 s (48 k-points) on 16 vCPUs (AMD EPYC), summing to 4.2 min.", "Our DFT code, PBEsol+U single point with band energies, 5 runs (60 atoms, spin-polarised): from 84 s (40 k-points, bands at 8 k-points) to 4.3 min (48 k-points, bands at 67 k-points) on 16 vCPUs (AMD EPYC), summing to 13 min.", "Our DFT code, PBEsol+U DFPT permittivity and Born charges with their ground state (60 atoms, 36 k-points, 192-point k-mesh for the field's response in a reduced basis, spin-polarised): 41 min on 32 vCPUs (Intel Xeon).", "Our DFT code, PBEsol+U relaxation (60 atoms, 24 k-points, spin-polarised, 7 steps): 4.2 min on 16 vCPUs (AMD EPYC).", "Our DFT code, PBEsol+U DFPT Γ-point phonons, permittivity and Born charges with their ground state (60 atoms, 36 k-points, 192-point k-mesh for the field's response in a reduced basis, spin-polarised): 4.5 h on 32 vCPUs (Intel Xeon).", "Together these used 638 vCPU-hours."]}}